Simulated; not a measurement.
{"what": "The passage of one Al atom through monolayer 1T-TiS₂ with two S vacancies, one in each face and as close as they can be.", "series": ["Metals through monolayer 1T-TiS₂ with two S vacancies, one in each face and as close as they can be (the metal changes)", "Al through openings in monolayer 1T-TiS₂ (the opening changes)", "Al through sheets with two chalcogen vacancies, one in each face and as close as they can be (the sheet changes)"], "method": "Plane-wave PAW DFT in our DFT code, with a smooth cutoff about 360 eV, Gaussian smearing of 0.05 eV, a dipole correction and a search for lower electronic states at each minimum and top. Structures, and every value that names no other method, are from r²SCAN+rVV10 on a shifted 2×2 k-mesh, at its own lattice constant. The values of HSE06+rVV10, rev-vdW-DF2, RPBE are single points at those structures, and not their own minima or saddles. HSE06's rVV10 has our DFT code's own fitted damping. RPBE has no dispersion. Each value under energies includes the change that r²SCAN+rVV10 gave on a shifted 4×4 k-mesh. The periodic cell is neutral, with one guest, and the sheet free-standing, with no substrate, metal film or field. Energies are static, with no zero-point or thermal terms, and with collinear spin and no spin–orbit coupling.", "search": "The learned potential PET-MAD-S 1.6 proposed the structures: it dropped the atom on up to ten spots of each face (or of one, where they're alike) and put it at 16 random places in the sheet, all within 3.2 Å of the defect's middle, and relaxed 8 ways through, of which 2 had their minima relaxed in DFT. The minima and tops given here were then relaxed in r²SCAN+rVV10, with every atom free and the cell fixed, the tops by a climbing elastic band. The atom was also dropped into the widest channel in r²SCAN+rVV10 itself. The path is the lowest over all those hops, which may be joined through copies by symmetry. Hops that looked far lower than the highest weren't climbed. No path was tried on which the atom stays behind in place of one of the sheet's, so a lower route may exist.", "lab_check": "The barriers are unchecked, as we found no measured one for a metal's passage through a known opening. Against related measurements, mostly on supported sheets or bulk crystals, r²SCAN+rVV10 missed two of our marks. Taking a top under the free atom's energy plus 0.3 eV as passable, it gave 4 of 5 reported outcomes (3 of them inferred with DFT's help), but not the only one that was blocked, Au at bilayer silica. For K on graphene it gave a binding 46% (0.46 eV) stronger, and a height just over 7% lower, than those on graphite, against marks of 25% and 7%. It met our marks on 6 bond lengths in graphene's holes (1.2% off on average; 4 are EXAFS fits of N-doped carbon powders) and on adatoms' sites and magnetism (5 of 6 right, but not Co's site).", "known_errors": "The search can miss a lower path or minimum. A second one, with other random starts and twice the effort, moved 5 of 58 random cases' barriers by over 0.1 eV: one down by 0.4 eV (53%), and four up by 8 to 14%. Another learned potential led DFT to a barrier over 0.1 eV lower in 2 of 27 (by 4 to 5%), and to such a deeper minimum in 1 of 28 (by 7% of its binding). Cells about twice as large moved 10 barriers by 0.05 eV on average (1.5% of their mean, but 45% of the smallest), and their binding energies by up to 7%, though the cases that depend most on the k-mesh weren't among them. In 4 cases VASP, on the same structures, differed by up to 0.02 eV in the barrier (at most 8%) and up to 0.13 eV in the binding energy (29% of that one).", "definitions": "A minimum counts if the guest has pulled none of the sheet's atoms from its place and lies within 4.0 Å of the defect's axis, or else only where no other was found. A landing is the lowest such one that an atom dropped from that side relaxed into, which can lie within the sheet, or at which the proposed paths stopped at over 1.9 Å from the middle on that side, if the way from there has the same top. A barrier is the path's top over that landing, so it leaves out the energy to get away again afterwards. The binding energy is the free atom's and the empty sheet's, less that of the deepest minimum that counts, which needn't lie on the path. A height is over the sheet's middle plane, as that lies about the atom. The solid metal is fcc Al.", "empty_sheet": {"cell": "Ti16S30", "unstrained_lattice_constant_A": 3.411, "faces_are_alike": true, "widest_straight_channel_radius_to_the_nuclei_A": 2.22, "cell_moment_muB": {"r²SCAN+rVV10": 4.0, "HSE06+rVV10": 4.0, "rev-vdW-DF2": 3.29, "RPBE": 3.78}, "work_function_of_the_upper_face_eV": 5.61, "about": "This is the lowest form that was found from starts near the plain cut. One whose atoms have hopped to other sites could be lower.", "largest_move_as_the_opening_relaxed_A": 0.51}, "free_atom_moment_muB": {"r²SCAN+rVV10": 1.0, "HSE06+rVV10": 1.0, "rev-vdW-DF2": 1.0, "RPBE": 1.0}, "outcome": "In r²SCAN+rVV10 the cell's moment is 5 μB at the upper landing and 3 at the top, so the barrier assumes that the spin changes freely on the way.", "energies": {"barrier_from_above_eV": {"r²SCAN+rVV10": 1.35, "HSE06+rVV10": 1.52, "rev-vdW-DF2": 1.22, "RPBE": 1.45}, "binding_energy_eV": {"r²SCAN+rVV10": 3.13, "HSE06+rVV10": 3.25, "rev-vdW-DF2": 3.01, "RPBE": 2.62}, "top_over_the_free_atom_eV": {"r²SCAN+rVV10": -1.78, "HSE06+rVV10": -1.73, "rev-vdW-DF2": -1.79, "RPBE": -1.17}, "deepest_minimum_over_the_solid_metal_eV": {"r²SCAN+rVV10": 0.6}, "top_over_the_solid_metal_eV": {"r²SCAN+rVV10": 1.95}, "deepest_minimum_over_an_adatom_on_the_perfect_sheet_eV": {"r²SCAN+rVV10": 0.39, "HSE06+rVV10": -0.2, "rev-vdW-DF2": 0.27, "RPBE": 0.29}, "top_over_an_adatom_on_the_perfect_sheet_eV": {"r²SCAN+rVV10": 1.74, "HSE06+rVV10": 1.32, "rev-vdW-DF2": 1.49, "RPBE": 1.74}}, "agreement": {"barrier_from_above": "The 4 functionals span 0.30 eV (22% of r²SCAN+rVV10's value), and agree on the sign.", "binding_energy": "The 4 functionals span 0.63 eV (20% of r²SCAN+rVV10's value), and agree on the sign.", "top_over_the_free_atom": "The 4 functionals span 0.62 eV (35% of r²SCAN+rVV10's value), and agree on the sign."}, "rates": {"about": "log₁₀ of the passages a second of an atom at the upper landing, by Arrhenius's law with an assumed, and not calculated, attempt frequency of 10¹³ per second. It leaves out getting away on the far side, and the atom's leaving by easier ways.", "at_100_C": {"r²SCAN+rVV10": -5.2, "HSE06+rVV10": -7.5, "rev-vdW-DF2": -3.5, "RPBE": -6.6, "spread_in_decades": 4.1}, "at_400_C": {"r²SCAN+rVV10": 2.9, "HSE06+rVV10": 1.6, "rev-vdW-DF2": 3.9, "RPBE": 2.1, "spread_in_decades": 2.2}}, "landing_from_above": {"height_A": 2.93, "nearest_neighbours_A": {"S": [2.42, 2.44, 2.44]}, "guest_hirshfeld_moment_muB": 0.05, "guest_bader_charge_e": 1.28, "largest_move_of_a_sheet_atom_A": 0.17, "cell_moment_muB": {"r²SCAN+rVV10": 5.0, "HSE06+rVV10": 1.0, "rev-vdW-DF2": 3.77, "RPBE": 4.49}, "about_the_moments": "On so coarse a k-mesh a hybrid can give a sheet with little or no gap a false moment.", "work_function_of_the_upper_face_eV": 5.29}, "top_of_the_path": {"height_A": -0.08, "nearest_neighbours_A": {"S": [2.36, 2.36], "Ti": [2.55, 2.55, 2.63]}, "guest_hirshfeld_moment_muB": 0.25, "guest_bader_charge_e": 0.96, "largest_move_of_a_sheet_atom_A": 0.24, "cell_moment_muB": {"r²SCAN+rVV10": 2.94, "HSE06+rVV10": 3.0, "rev-vdW-DF2": 2.26, "RPBE": 2.53}, "work_function_of_the_upper_face_eV": 5.57, "energy_of_bending_the_sheet_alone_eV": 0.58}, "path": {"about": "From above to below, in r²SCAN+rVV10, without the finer mesh. Energies count from the landing from above, and the images' include the smearing's entropy.", "steps": [{"minimum_eV": 0.0, "height_A": 2.93, "nearest_neighbours_A": {"S": [2.42, 2.44, 2.44]}}, {"hop": "climbed", "top_eV": 0.55, "images_height_A": [2.93, 3.11, 3.22, 2.69, 2.05, 1.9, 1.84], "images_eV": [0.0, 0.23, 0.45, 0.55, 0.47, 0.4, 0.23], "images_cell_moment_muB": [5.0, 5.0, 5.0, 5.0, 5.0, 5.0, 5.0]}, {"minimum_eV": 0.23, "height_A": 1.84, "nearest_neighbours_A": {"S": [2.32, 2.32], "Ti": [2.88, 2.88]}}, {"hop": "climbed", "top_eV": 1.36, "images_height_A": [1.84, 0.97, -0.08, -1.04, -1.97, -2.08, -1.84], "images_eV": [0.23, 0.77, 1.35, 1.14, 0.34, 0.48, 0.23], "images_cell_moment_muB": [5.0, 5.0, 2.9, 3.0, 5.0, 5.0, 5.0], "its_dips_relaxed": [{"minimum_eV": 0.33, "height_A": -1.95, "nearest_neighbours_A": {"S": [2.32, 2.43], "Ti": [2.86, 2.89]}}]}, {"minimum_eV": 0.23, "height_A": -1.84, "nearest_neighbours_A": {"S": [2.32, 2.32], "Ti": [2.88, 2.88]}}, {"hop": "a copy of another by symmetry", "top_eV": 0.55, "images_height_A": [-1.84, -1.9, -2.05, -2.69, -3.22, -3.11, -2.93], "images_eV": [0.23, 0.4, 0.47, 0.55, 0.45, 0.23, 0.0], "images_cell_moment_muB": [5.0, 5.0, 5.0, 5.0, 5.0, 5.0, 5.0]}, {"minimum_eV": 0.0, "height_A": -2.93, "nearest_neighbours_A": {"S": [2.42, 2.44, 2.44]}}], "crosses_this_far_from_the_axis_A": 0.8, "higher_paths_tops_eV": [1.38]}, "structures": {"about": "Cartesian positions in Å, from r²SCAN+rVV10, of the guest and of 24 of the sheet's atoms about its way.", "cell": [[13.645, 0.0, 0.0], [-6.822, 11.817, 0.0], [0.0, 0.0, 17.0]], "empty": ["Ti -1.10 1.92 0.00", "Ti -2.64 4.57 0.00", "S -0.89 3.58 1.48", "S -2.65 2.56 -1.48", "Ti 2.64 -4.57 0.00", "Ti 1.10 -1.92 0.00", "S 2.65 -2.56 1.48", "S 0.89 -3.58 -1.48", "Ti 2.85 1.65 -0.14", "S 4.23 0.52 1.38", "S 2.38 -0.47 -1.25", "Ti 0.89 4.48 -0.01", "S 2.57 3.41 1.38", "S 0.79 2.30 -1.25", "Ti 4.32 -1.47 -0.01", "S -4.38 -2.52 1.50", "Ti -4.32 1.47 0.01", "S -2.38 0.47 1.25", "S -4.23 -0.52 -1.38", "Ti -0.89 -4.48 0.01", "S 0.85 -5.42 1.43", "Ti -2.85 -1.65 0.14", "S -0.79 -2.30 1.25", "S -2.57 -3.41 -1.38"], "landing_from_above": ["Al 0.73 -3.43 2.83", "Ti -1.10 1.92 0.03", "Ti -2.64 4.58 0.01", "S -0.90 3.58 1.50", "S -2.64 2.55 -1.45", "Ti 2.63 -4.56 -0.03", "Ti 1.12 -1.90 -0.16", "S 2.56 -2.54 1.48", "S 0.90 -3.61 -1.56", "Ti 2.86 1.66 -0.17", "S 4.22 0.52 1.37", "S 2.45 -0.45 -1.33", "Ti 0.89 4.49 0.01", "S 2.58 3.41 1.38", "S 0.78 2.29 -1.23", "Ti 4.37 -1.45 -0.03", "S -4.38 -2.53 1.53", "Ti -4.31 1.46 0.05", "S -2.38 0.45 1.28", "S -4.26 -0.52 -1.36", "Ti -0.93 -4.51 -0.09", "S 0.83 -5.41 1.43", "Ti -2.89 -1.62 0.16", "S -0.72 -2.28 1.24", "S -2.58 -3.37 -1.38"], "top_of_the_path": ["Al -0.66 -0.39 -0.13", "Ti -1.15 2.11 -0.03", "Ti -2.65 4.61 0.01", "S -0.89 3.66 1.55", "S -2.72 2.63 -1.55", "Ti 2.67 -4.60 0.02", "Ti 1.26 -2.05 0.00", "S 2.74 -2.61 1.57", "S 0.92 -3.66 -1.54", "Ti 2.81 1.62 -0.08", "S 4.24 0.53 1.44", "S 2.44 -0.49 -1.21", "Ti 0.89 4.52 0.06", "S 2.57 3.41 1.43", "S 0.80 2.36 -1.23", "Ti 4.36 -1.49 0.07", "S -4.35 -2.51 1.48", "Ti -4.35 1.53 -0.09", "S -2.41 0.50 1.19", "S -4.32 -0.49 -1.48", "Ti -0.84 -4.53 -0.08", "S 0.83 -5.42 1.41", "Ti -2.95 -1.69 -0.07", "S -0.78 -2.33 1.20", "S -2.58 -3.49 -1.48"]}, "run_times": ["relaxation with r²SCAN+rVV10 in our DFT code (3 atoms): 6 s on 8 vCPUs (AMD EPYC).", "starting structures, relaxed by the learned potential PET-MAD-S 1.6 (46 atoms): 52 s on 4 vCPUs (AMD EPYC).", "r²SCAN+rVV10 relaxations in our DFT code, with searches for lower electronic states, 22 runs (46 to 47 atoms): 158 to 496 s each on 16 vCPUs (AMD EPYC).", "a search for resting places and paths, by the learned potential PET-MAD-S 1.6 (47 atoms): 217 s on 8 vCPUs (Intel Xeon).", "r²SCAN+rVV10 climbing elastic band in our DFT code, with a search for lower electronic states at its top, 3 runs (47 atoms): 1,105 to 2,412 s each on 16 vCPUs (AMD EPYC, Intel Xeon).", "single points in our DFT code, with searches for lower electronic states, by r²SCAN+rVV10, rev-vdW-DF2, RPBE, 4 runs (1 to 47 atoms): 324 to 889 s each on 16 vCPUs (AMD EPYC).", "HSE06+rVV10 single point in our DFT code, started from r²SCAN+rVV10's, with searches for lower electronic states, 4 runs (1 to 47 atoms): 28 to 57 s each on one H200.", "single points in our DFT code, with searches for lower electronic states, by r²SCAN+rVV10 (46 atoms): 135 s on 16 vCPUs (AMD EPYC).", "r²SCAN+rVV10 relaxation of the solid metal in our DFT code (1 atoms): 15 s on 8 vCPUs (AMD EPYC)."]}